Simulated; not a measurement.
{"formula": "InGa2Sb3", "space_group": "Cc", "property": "point defect", "of": {"defect": "Mg on In's site"}, "method": {"name": "HSE06 supercell at one k-point, with the atoms held where r²SCAN+rVV10 left them after a search in PBEsol, and corrected for its size", "program": "VASP 6.6.1, with our DFT code for the band gap and the permittivities, and pydefect 0.10.1 for the correction", "known_error": "Only two deep acceptors' levels were checked, which were 0.06 and 0.13 eV deeper than measured."}, "notes": ["Charges from +1 to −1 were calculated, in a supercell of 48 atoms whose images lie 11.7 Å apart. There, at one mean-value k-point, away from Γ, VASP relaxed seven defect structures with PBEsol, and then, with r²SCAN+rVV10, the best at each charge that the defect held. A relaxation stops, often at its first step in the second functional, once it is predicted to gain under 4 meV more in the first or 8 meV in the second, and that gain is counted. One that runs out of steps may have up to 50 meV left. The size correction (after Kumagai and Oba) uses a static permittivity of 14.4 to 15.1 by axis, from our DFT code's perturbation theory with r²SCAN. That functional gives this crystal a direct gap of only 0.32 eV, so the permittivity is a rough one, from a coarse k-mesh that avoids the points of high symmetry.", "Only the nearest neighbours are listed, so longer bonds may be left out.", "A shallow level's depth isn't the hybrid's own, since the model takes its mass and permittivity from the study in r²SCAN.", "The remaining notes are on the crystal's structure and ground state.", "The ground state's two gaps alone don't show whether spin–orbit coupling has inverted the bands.", "With spin–orbit coupling a gap in r²SCAN+rVV10 is usually too narrow, unless the bands are inverted, so it needn't be nearer the real one than the gap without."], "caution": "Some of these results are doubtful; see the notes after them.", "values": {"host_band_gap_eV": 0.64, "stable_charges": [0, -1], "transition_levels": [{"charges": "0/-1", "above_valence_band_eV": 0.01, "below_conduction_band_eV": 0.63, "kind": "shallow acceptor"}]}, "structure": {"cell": {"a": 7.64, "b": 13.249, "c": 7.629, "beta": 109.3}, "sites": [["In", "4a", 0, 0.0855, 0], ["Ga", "4a", 0.0002, 0.4168, -0.0002], ["Ga", "4a", 0.4995, 0.246, 0.9993], ["Sb", "4a", 0.3652, 0.4079, 0.1119], ["Sb", "4a", 0.3684, 0.2412, 0.6294], ["Sb", "4a", 0.3898, 0.0817, 0.1312]], "relaxed_in": "r²SCAN+rVV10", "starting_structure": "a calculated one from the Alexandria database"}, "ground_state": {"method": "r²SCAN+rVV10", "program": "our DFT code", "energy_above_hull_meV_per_atom": 7, "magnetic_order": "none"}, "notes_on_the_results": {"notes": ["VASP then ran HSE06 on two of the defect's structures and on the perfect cell, with the atoms held. Those are the states that were stable in r²SCAN or might become so, and the hybrid hasn't tested any other charge. The valence-band top is the perfect cell's highest level, moved by r²SCAN's step from its k-point to the true top, and the gap of 0.6 eV is HSE06's by our DFT code. These values leave out spin–orbit coupling, which narrows the ground state's gap by 0.22 eV.", "As the Fermi level rises through the gap, the defect's charge goes from 0 to −1. (0/−1) is shallow: no deeper state of its hole was found, and a hydrogen-like model with a calculated band mass of 0.24 free-electron masses binds it by roughly 0.015 eV. No positive state was found to be stable in the gap.", "Counting from the valence-band top, the study from r²SCAN+rVV10's energies, in the same gap, has (0/−1) shallow, about 0.015 eV from the valence-band top by a hydrogen-like model.", "At a charge of −1, it has 4 Sb at 2.76 Å, where In had 4 Sb at 2.81 Å.", "In HSE06 some of the charge is in a band at a charge of 0, so that state is left out.", "These further numbers aren't settled. A state at a charge of 0 isn't counted, since some of the charge is in a band. If it is counted, then by HSE06's own states, at 0 and −1, (0/−1) lies 0.12 eV above the valence-band top. The energy of so spread a hole depends on the cell. At its one k-point, the perfect crystal's highest filled level lies 0.13 eV below the valence-band top, and the hole gains up to 0.09 eV by exchange with itself.", "The remaining notes are on the crystal's structure and ground state.", "In r²SCAN+rVV10, a gap as narrow as this crystal's is often half the real one, or less."]}, "run_times": {"this_property": ["Our DFT code, r²SCAN single point, 2 runs (12 atoms): 6 s (3×3×3 k-mesh) and 38 s (5×5×5 k-mesh) on 4 vCPUs.", "Our DFT code, r²SCAN single point with band energies, 4 runs (12 atoms, 4×4×4 k-mesh): from 13 s (bands at 4 k-points) to 68 s (bands at 94 k-points) on 4 vCPUs, summing to 1.9 min.", "Our DFT code, HSE06 single point with band energies (12 atoms, 36 k-points, bands at 1 k-point): 3.6 min on 16 vCPUs (Intel Xeon).", "Our DFT code, r²SCAN DFPT permittivity and Born charges with their ground state (12 atoms, 3×3×3 k-mesh): 8.5 min on 4 vCPUs (AMD EPYC 9R45).", "Our DFT code, r²SCAN DFPT Γ-point phonons with their ground state (12 atoms, 3×3×3 k-mesh): 3.0 min on one H100 GPU.", "pydefect, finite-size charge corrections, 7 runs: 2 to 3 s each on 4 vCPUs (AMD EPYC), summing to 15 s.", "Its runs, timed or not, include those on the perfect crystal, and the semilocal search for the defect's structures."]}}